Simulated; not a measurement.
{"formula": "Cs3Sr2PaS6", "space_group": "C2/m", "property": "Bader charges", "method": {"name": "r²SCAN+rVV10, with Bader's analysis of the density", "program": "our DFT code", "known_error": "In our tests on over 100 crystals, our DFT code's and VASP's mean charges of an element differed by 0.01 e in the median, and by about 0.3 e at most, in perchlorates, where our DFT code's match a calculation with all the electrons."}, "notes": ["A Bader charge is not an oxidation state: in a salt it's usually smaller, and in an alloy it also counts how the atoms share the space.", "Our own script averages the atoms' charges, and gives any maximum of the density on a bond between two like atoms of a non-metal or metalloid to those atoms.", "The values leave out spin–orbit coupling.", "The remaining notes are on the crystal's structure and ground state.", "Few compounds of Pa have been made, so a missing competing phase is likelier than usual.", "The gap in r²SCAN+rVV10 is typically 20 to 30% too narrow, by our tests.", "With spin–orbit coupling a gap in r²SCAN+rVV10 is usually too narrow, so it needn't be nearer the real one than the gap without."], "structure": {"cell": {"a": 7.394, "b": 12.775, "c": 8.352, "beta": 107}, "sites": [["Cs", "2a", 0, 0, 0], ["Cs", "4g", 0, 0.3244, 0], ["Sr", "4h", 0, 0.1658, 0.5], ["Pa", "2d", 0, 0.5, 0.5], ["S", "4i", 0.2648, 0, 0.6915], ["S", "8j", 0.2124, 0.3498, 0.6869]], "relaxed_in": "r²SCAN+rVV10", "starting_structure": "a calculated one from the Alexandria database"}, "values": {"mean_charges_e": {"Cs": 0.79, "Sr": 1.53, "Pa": 2.38, "S": -1.3}, "mean_basin_volumes_Å3": {"Cs": 37.3, "Sr": 19.3, "Pa": 18.9, "S": 34.6}}, "ground_state": {"method": "r²SCAN+rVV10", "program": "our DFT code", "energy_above_hull_meV_per_atom": 0, "magnetic_order": "none"}, "run_times": {"this_property": ["Our DFT code, r²SCAN+rVV10 single point with Bader charges (12 atoms, 100 k-points): 17 s on 16 vCPUs (Intel Xeon)."]}}